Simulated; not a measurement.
{"formula": "CsLaTe2", "space_group": "R-3m", "property": "electric field gradients and quadrupole couplings", "method": {"name": "r²SCAN+rVV10", "program": "dft", "known_error": "In our tests on 74 crystals, 83 quadrupole couplings of various elements lay typically 10% from the measured ones, and within 25% four times in five, though small ones can be far off."}, "notes": ["The gradients are for atoms at rest. Vzz is the tensor's principal value of largest size. A coupling is the size of eQVzz/h, for the isotope's tabulated quadrupole moment Q (Stone, IAEA, INDC(NDS)-0833, 2021).", "Spin–orbit coupling is left out, which can move the gradients at and beside Te. In our tests it moved some heavy elements' by next to nothing, and Bi's in Bi₂Se₃ by over half.", "The remaining notes are on the crystal's structure and ground state.", "The gap in r²SCAN+rVV10 is typically 20 to 30% too narrow, by our tests.", "With spin–orbit coupling a gap in r²SCAN+rVV10 is usually too narrow, so it needn't be nearer the real one than the gap without."], "values": {"sites": {"Cs": {"Vzz_1e21_V_per_m2": -8.03, "asymmetry": 0.0, "isotope": "133Cs", "quadrupole_coupling_size_MHz": 0.666, "highest_NQR_line_MHz": 0.143}, "La": {"Vzz_1e21_V_per_m2": 2.14, "asymmetry": 0.0, "Vzz_axis": "along c", "isotope": "139La", "quadrupole_coupling_size_MHz": 10.6, "highest_NQR_line_MHz": 2.28}, "Te": {"Vzz_1e21_V_per_m2": 0.27, "asymmetry": 0.0}}}, "structure": {"cell": {"a": 4.729, "c": 26.561}, "sites": [["Cs", "3a", 0, 0, 0], ["La", "3b", 0, 0, 0.5], ["Te", "6c", 0, 0, 0.2329]], "relaxed_in": "r²SCAN+rVV10", "starting_structure": "a calculated one, made by putting other elements into a structure from the Materials Project or the Crystallography Open Database and relaxing it with the learned potential PET-OMat"}, "ground_state": {"method": "r²SCAN+rVV10", "program": "dft", "energy_above_hull_meV_per_atom": 0, "magnetic_order": "none"}, "run_times": {"this_property": ["r²SCAN+rVV10 single point with electric field gradients (4 atoms, 256 k-points): 12 s on 4 vCPUs (AMD EPYC)."]}}